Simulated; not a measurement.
{"material": "amorphous Si₇₉N₁₁B₁₀ at 2.330 g/cm³", "nominal_atomic_percent": {"B": 10.0, "N": 11.0, "Si": 79.0}, "how_its_cells_were_made": "Learned potentials (NEPs) cooled 6 melts of about 100 atoms (starting temperature 2800 to 3500 K) at 6.4 to 490 K/ps, at the stated density. Of several coolings of each, the amorphous one of lowest energy was annealed by the learned potential PET-MAD. The amorphous ones were 6 from NEP89. VASP, in r²SCAN+rVV10 without spin, then relaxed each glass's atoms at 0 K. Springs hindered gas molecules from forming while it was hot. The density is an input. So fast a quench leaves far more dangling bonds than a real film has, and the composition may really crystallise or unmix.", "cell": "Number 4 of 6. One cell's values scatter about the glass's.", "atoms_in_the_cell": {"B": 10, "N": 12, "Si": 81}, "structure": {"method": "A learned potential's quench, last relaxed in r²SCAN+rVV10 by our DFT code.", "cubic_cell_side_angstrom": 12.205, "positions_angstrom": {"B": [[2.27, 3.86, 4.1], [1.24, 6.13, 11.15], [0.14, 6.82, 7.71], [3.74, 2.39, 8.36], [8.88, 1.6, 6.01], [9.58, 1.07, 11.33], [5.14, 5.02, 4.76], [1.76, 7.28, 7.89], [7.61, 6.48, 6.38], [6.19, 6.93, 8.53]], "N": [[4.85, 7.03, 9.06], [8.75, 9.93, 3.11], [10.42, 0.32, 10.47], [4.96, 1.71, 8.2], [8.21, 1.34, 11.12], [0.11, 4.92, 1.58], [6.31, 6.66, 7.12], [10.92, 8.17, 2.57], [7.35, 7.02, 9.48], [2.23, 5.22, 3.65], [8.71, 10.25, 0.3], [6.02, 10.45, 4.14]], "Si": [[12.07, 2.89, 7.65], [3.93, 9.93, 1.42], [0.69, 9.8, 11.53], [11.43, 0.98, 3.95], [5.99, 8.69, 1.63], [6.55, 2.38, 8.61], [1.5, 9.43, 7.75], [0.63, 5.73, 3.06], [6.58, 6.47, 0.94], [3.75, 4.13, 9.41], [5.94, 1.64, 1.27], [2.51, 0.7, 12.07], [11.53, 8.66, 7.28], [7.75, 0.76, 2.55], [4.63, 10.02, 5.12], [9.71, 12.02, 8.93], [7.16, 4.74, 5.21], [5.89, 11.38, 10.69], [0.49, 7.94, 2.56], [0.03, 6.86, 9.74], [1.76, 11.72, 6.64], [0.42, 2.95, 4.02], [4.76, 6.27, 6.27], [11.39, 5.13, 6.92], [9.06, 4.33, 3.85], [2.3, 10.76, 2.9], [2.02, 10.46, 9.74], [6.57, 12.09, 4.31], [9.04, 11.08, 1.82], [5.41, 0.44, 7.05], [3.49, 6.23, 8.24], [9.84, 9.74, 8.49], [7.25, 2.64, 11.83], [8.96, 5.15, 7.27], [2.37, 2.89, 0.55], [11.8, 1.33, 10.77], [8.62, 5.53, 1.87], [4.36, 10.06, 9.56], [10.46, 1.15, 7.13], [1.82, 4.22, 10.82], [9.24, 1.94, 4.04], [9.15, 3.84, 0.34], [7.05, 9.9, 12.08], [0.96, 11.48, 1.0], [7.17, 9.28, 3.58], [7.84, 9.9, 7.07], [5.38, 10.27, 7.4], [11.28, 4.86, 4.59], [11.93, 3.43, 9.9], [4.63, 12.03, 0.36], [11.91, 5.94, 0.22], [7.79, 3.08, 6.76], [1.5, 9.05, 4.3], [4.62, 7.91, 10.53], [4.45, 5.54, 1.22], [11.65, 9.69, 5.25], [1.94, 1.6, 7.83], [1.99, 8.53, 0.76], [9.97, 8.92, 3.86], [3.11, 11.8, 4.76], [4.74, 1.18, 4.94], [4.19, 3.32, 4.31], [6.21, 4.03, 10.2], [11.12, 0.01, 1.88], [7.56, 0.54, 9.67], [10.29, 4.95, 10.74], [7.0, 7.63, 11.1], [10.97, 8.81, 10.41], [8.21, 8.11, 5.36], [1.64, 0.53, 9.92], [10.18, 7.2, 1.31], [9.28, 8.66, 11.98], [10.73, 2.0, 0.68], [11.78, 11.91, 5.84], [8.11, 5.42, 9.47], [7.67, 0.03, 6.4], [0.37, 3.22, 1.69], [3.58, 7.96, 4.83], [3.02, 6.77, 11.9], [3.87, 6.05, 3.47], [4.31, 3.25, 1.88]]}}, "density": {"method": "It's an input.", "g_per_cm3": 2.33}, "pressure": {"method": "The static pressure at that density, in r²SCAN+rVV10 by our DFT code.", "known_error": "It was within 1.5 GPa of VASP's in 19 films. It depends on the quench, and isn't a prediction of a deposited film's stress.", "gpa": -0.7}, "thermal_conductivity": {"method": "Calculated by the harmonic theory of Allen and Feldman, in r²SCAN+rVV10 without spin, by our plane-wave PAW DFT code. That relaxed the cell's atoms again at its volume, to 0.003 eV/Å, and found its force constants by perturbation theory, at 500 eV and the k-point (¼, ¼, ¼). They were interpolated to 4×4×4 wavevectors. The long-ranged forces of the Born charges are left out in this cell, where the filled and empty levels at that k-point, which may be a defect's, lie within 0.5 eV, and the levels there are smeared by 0.05 eV. A mode's diffusivity sums its couplings to the others by the heat flux, and we gave that sum's delta function a Gaussian's standard deviation of 1.2 meV, which is four spacings of the lower half of the modes. The modes have Bose–Einstein statistics, and the structure is frozen at every temperature. Anharmonicity, the long free paths of sound waves, any electrons' heat and a film's interfaces are left out.", "known_error": "It failed its check, and can read far too low. For 17 films of silicon nitride, silicon and carbon at room temperature, it gave a median 0.7 of the measured value, and 0.4 to 1.0 for eight in ten. It told them apart no better than one constant does. Hydrogenated silicon came out at a third of the measured value, and a bulk diamond-like carbon at under a tenth. Three carbon films read 0.8 to 1.5 at room temperature, and 0.4 to 0.9 at 100 K.", "cautions": ["Some of these results are doubtful; see the notes after them."], "at_300_k_w_per_m_k": 0.763, "along_x_y_and_z_at_300_k_w_per_m_k": [0.891, 0.726, 0.671], "by_temperature_w_per_m_k": {"100 K": 0.451, "150 K": 0.598, "200 K": 0.682, "250 K": 0.732, "300 K": 0.763, "400 K": 0.797, "500 K": 0.815, "600 K": 0.825}, "notes_on_the_results": {"cautions": ["In this cell, halving or doubling the Gaussian changes the value at 300 K by 12%.", "In this cell, halving or doubling the Gaussian changes the value at 100 K by 20%."]}}, "run_times": ["r²SCAN+rVV10 relaxation, perturbation theory and Allen–Feldman sums in our DFT code (103 atoms): 708 s on 16 vCPUs (AMD EPYC)."]}